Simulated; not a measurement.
{"formula": "Y3Pd7", "space_group": "C2/m", "property": "plasma frequency and Fermi velocity", "method": {"name": "r²SCAN", "program": "The DFT code and BoltzTraP2 26.3.1", "known_error": "In our tests on 28 metals, its plasma frequencies missed the measured ones by 13% in the median and were mostly too high, most of all in the magnets Fe and FeSn, at 1.7 and 2.6 times the measured."}, "notes": ["BoltzTraP2 interpolated the bands from 2684 irreducible k-points. The sums over the Fermi surface are at 300 K, without spin–orbit coupling. The plasma frequency is Drude's, unscreened. All electrons are taken to have one mean free path λ, which isn't calculated. Correlations that make electrons heavier are left out."], "values": {"plasma_frequency_eV": 3.75, "rms_fermi_velocity_1e5_m_per_s": 5.55, "resistivity_times_mean_free_path_1e-16_ohm_m2": 20.6, "lowest_plasma_frequency_eV": 3.7, "highest_plasma_frequency_eV": 3.83, "resistivity_times_mean_free_path_along_best_axis_1e-16_ohm_m2": 19.4, "resistivity_times_mean_free_path_along_worst_axis_1e-16_ohm_m2": 22.0}, "structure": {"cell": {"a": 15.33, "b": 4.178, "c": 5.811, "beta": 104.52}, "sites": [["Y", "2a", 0, 0, 0], ["Y", "4i", 0.1879, 0, 0.6346], ["Pd", "2c", 0, 0, 0.5], ["Pd", "4i", 0.1983, 0, 0.1264], ["Pd", "4i", 0.4001, 0, 0.6823], ["Pd", "4i", 0.4021, 0, 0.1849]], "relaxed_in": "r²SCAN", "starting_structure": "a calculated one from the Alexandria database"}, "ground_state": {"method": "r²SCAN", "program": "dft", "energy_above_hull_meV_per_atom": 27, "magnetic_order": "none"}, "notes_on_the_results": {"notes": ["The plasma frequency is 3.83 eV along b, 3.72 at 2° from the normal to the ab plane and 3.70 at 2° from a, with a root mean square of 3.75.", "The resistivity times λ is 19.4 × 10⁻¹⁶ Ω m² along b, 20.5 at 5° from the normal to the ab plane and 22.0 at 5° from a, with a harmonic mean of 20.6."]}, "run_times": {"this_property": ["r²SCAN single point with band energies, 9 runs (10 atoms, 240 k-points): from 12 s (bands at 128 k-points) to 55 s (bands at 895 k-points) on 16 vCPUs, summing to 5.0 min.", "BoltzTraP2, band interpolation and Boltzmann transport, 4 runs (10 atoms, 3 bands): from 6 s (128 irreducible k-points) to 32 s (2,684 irreducible k-points) on 4 vCPUs, summing to 51 s.", "Together these used 83 vCPU-minutes."]}}